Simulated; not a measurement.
{"formula": "Ti3Fe3Ge2Si", "space_group": "P-62m", "property": "magnetic moments under pressure", "method": {"name": "r²SCAN, from cells of slightly less and more volume with the shape and atoms relaxed, at 0 K", "program": "dft", "known_error": "In our tests of r²SCAN on three strongly magnetic metals, the net moment's fall with pressure was within 12% of the measured one in two of them, but three times too small in YFe₂, and in 29 crystals whose d ln m/d ln V was 1 or more, another meta-GGA found no magnetic order in half, and typically differed by a factor of two in the rest."}, "notes": ["The remaining notes are on the crystal's structure and ground state.", "r²SCAN can give a metal moments that are too large, or that the real one lacks, and can choose the wrong order."], "caution": "The crystal's structure or ground state is in some doubt; see the notes after the results.", "values": {"log_moment_slope_with_log_volume": 2.03, "hydrostatic_bulk_modulus_GPa": 148}, "structure": {"cell": {"a": 6.494, "c": 3.376}, "sites": [["Ti", "3f", 0.4037, 0, 0], ["Fe", "3g", 0.751, 0, 0.5], ["Ge", "2d", "1/3", "2/3", 0.5], ["Si", "1a", 0, 0, 0]], "relaxed_in": "r²SCAN", "starting_structure": "a guess, made by putting other elements into another crystal's structure, and relaxing or resizing it with learned potentials"}, "ground_state": {"method": "r²SCAN", "program": "dft", "energy_above_hull_meV_per_atom": 0, "magnetic_order": "antiferromagnetic"}, "notes_on_the_results": {"notes": ["With 2% less and more volume (steps of 0.02 in ln V), and the shape and atoms relaxed, in the same magnetic order, the pressure changes by +3.09 and −2.81 GPa, which is a bulk modulus of 148 GPa. Each 1% of volume changes a by 0.29% and c by 0.43%.", "The integral of the spin density's size, which is 0.84 μB per atom, changes by −4.06% when squeezed and by +4.05% when stretched, so d ln m/d ln V is 2.03.", "The remaining notes are on the crystal's structure and ground state.", "In its magnetic order, a distortion strains the crystal by up to 0.4% and shifts atoms by up to 0.01 Å, which is averaged out in the structure that is given."]}, "run_times": {"this_property": ["r²SCAN relaxation in a fixed cell, 6 runs (18 atoms, 396 k-points, spin-polarised): from 58 s (2 steps) to 2.3 min (4 steps) on 16 vCPUs (AMD EPYC), summing to 8.4 min."]}}